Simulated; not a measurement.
{"formula": "Cu10MgO2(PO4)6", "space_group": "P-1", "property": "band gap", "method": {"name": "HSE06, without phonons or spin–orbit coupling", "program": "dft", "known_error": "In our tests on nine magnetic oxides of copper, HSE06's gap was always wider than the measured one, by 1.4 eV on average."}, "notes": ["Whether the gap is direct is judged in the zone of the magnetic cell, which is twice as large as the crystal's primitive cell and folds its bands.", "Excitations within a partly filled d shell can absorb light far below this gap.", "The remaining notes are on the crystal's structure and ground state.", "r²SCAN can choose the wrong magnetic order, or give one to a crystal that really has none."], "structure": {"cell": {"a": 6.184, "b": 8.132, "c": 9.818, "alpha": 91.42, "beta": 90.62, "gamma": 91.25}, "sites": [["Cu", "2i", 0.0057, 0.3615, 0.7124], ["Cu", "2i", 0.2544, 0.7136, 0.9557], ["Cu", "2i", 0.2555, 0.6444, 0.581], ["Cu", "2i", 0.2564, 0.9291, 0.3893], ["Cu", "2i", 0.4969, 0.6424, 0.2839], ["Mg", "1a", 0, 0, 0], ["P", "2i", 0.2462, 0.34, 0.3897], ["P", "2i", 0.2493, 0.0087, 0.7263], ["P", "2i", 0.2523, 0.3578, 0.9878], ["O", "2i", 0.0405, 0.3996, 0.3147], ["O", "2i", 0.0466, 0.1168, 0.7138], ["O", "2i", 0.0515, 0.2432, 0.0096], ["O", "2i", 0.228, 0.9279, 0.8673], ["O", "2i", 0.2354, 0.5226, 0.0655], ["O", "2i", 0.2455, 0.1561, 0.3965], ["O", "2i", 0.2474, 0.4114, 0.5389], ["O", "2i", 0.2497, 0.6989, 0.3841], ["O", "2i", 0.2541, 0.8809, 0.609], ["O", "2i", 0.2566, 0.4023, 0.8326], ["O", "2i", 0.4443, 0.257, 0.0278], ["O", "2i", 0.4526, 0.4041, 0.3172], ["O", "2i", 0.4588, 0.115, 0.7216]], "relaxed_in": "r²SCAN", "starting_structure": "a calculated one from the Materials Project"}, "values": {"band_gap_eV": 3.68, "gap_type": "indirect, but nearly direct", "least_direct_gap_eV": 3.7, "sizes_of_the_largest_moments_within_atomic_spheres_μB": {"Cu": 0.77}}, "ground_state": {"method": "r²SCAN", "program": "dft", "energy_above_hull_meV_per_atom": 38, "band_gap_eV": 1.22, "magnetic_order": "antiferromagnetic"}, "notes_on_the_results": {"notes": ["The remaining notes are on the crystal's structure and ground state.", "The crystal's relaxation began in space group P1 with 43 atoms in the primitive cell, and ended within 0.03 Å of the higher symmetry of space group P-1."]}, "run_times": {"this_property": ["HSE06 single point with band energies (86 atoms, 8 k-points, bands at 2 k-points, spin-polarised): 5.3 min on 32 vCPUs (Intel Xeon)."]}}